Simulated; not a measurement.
{"formula": "La2ZnTiO6", "space_group": "P2_1/c", "property": "Bader charges", "method": {"name": "r²SCAN, with Bader's analysis of the density", "program": "our DFT code", "known_error": "In our tests on over 100 crystals, our DFT code's and VASP's mean charges of an element differed by 0.01 e in the median, and by about 0.3 e at most, in perchlorates, where our DFT code's match a calculation with all the electrons."}, "notes": ["A Bader charge is not an oxidation state: in a salt it's usually smaller, and in an alloy it also counts how the atoms share the space.", "Our own script averages the atoms' charges, and gives any maximum of the density on a bond between two like atoms of a non-metal or metalloid to those atoms.", "The remaining notes are on the crystal's structure and ground state.", "In a wide-gap oxide of Ti, V, Nb, Ta, Mo or W, the gap in r²SCAN is typically 0 to 15% below the measured edge of absorption, by our tests."], "values": {"mean_charges_e": {"La": 2.16, "Zn": 1.36, "Ti": 2.31, "O": -1.33}, "mean_basin_volumes_Å3": {"La": 17.5, "Zn": 8.4, "Ti": 6.7, "O": 12.2}}, "structure": {"cell": {"a": 5.567, "b": 5.631, "c": 9.649, "beta": 125.18}, "sites": [["La", "4e", 0.2571, 0.0391, 0.7492], ["Zn", "2a", 0, 0, 0], ["Ti", "2d", 0.5, 0, 0.5], ["O", "4e", 0.1774, 0.0205, 0.2587], ["O", "4e", 0.2622, 0.7019, 0.042], ["O", "4e", 0.3435, 0.2189, 0.0444]], "relaxed_in": "r²SCAN", "starting_structure": "a measured one from the Crystallography Open Database"}, "ground_state": {"method": "r²SCAN", "program": "our DFT code", "energy_above_hull_meV_per_atom": 0, "magnetic_order": "none"}, "run_times": {"this_property": ["Our DFT code, r²SCAN single point with Bader charges (20 atoms, 150 k-points): 10 s on 16 vCPUs (AMD EPYC)."]}}